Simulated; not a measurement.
{"formula": "TaPd3Au", "space_group": "C2/m", "property": "electric field gradients and quadrupole couplings", "method": {"name": "r²SCAN", "program": "our DFT code", "known_error": "These runs use's own PAW data, which differ from the ground state's."}, "notes": ["The gradients are for atoms at rest. Vzz is the tensor's principal value of largest size. A coupling is the size of eQVzz/h, for the isotope's tabulated quadrupole moment Q (Stone, IAEA, INDC(NDS)-0833, 2021). A site's number counts its element's sites in the structure's order.", "Spin–orbit coupling is left out, which can move the gradients at and beside Ta and Au. In our tests it moved some heavy elements' by next to nothing, and Bi's in Bi₂Se₃ by over half."], "caution": "Some of these results are doubtful; see the notes after them.", "values": {"sites": {"Ta": {"Vzz_1e21_V_per_m2": 10.2, "asymmetry": 0.59, "isotope": "181Ta", "quadrupole_coupling_size_MHz": 783, "highest_NQR_line_MHz": 162}, "Pd1": {"Vzz_1e21_V_per_m2": 4.94, "asymmetry": 0.34, "isotope": "105Pd", "quadrupole_coupling_size_MHz": 78.8, "highest_NQR_line_MHz": 23.1}, "Pd2": {"Vzz_1e21_V_per_m2": 9.66, "asymmetry": 0.72, "isotope": "105Pd", "quadrupole_coupling_size_MHz": 154, "highest_NQR_line_MHz": 42.7}, "Pd3": {"Vzz_1e21_V_per_m2": 3.94, "asymmetry": 0.36, "isotope": "105Pd", "quadrupole_coupling_size_MHz": 62.8, "highest_NQR_line_MHz": 18.4}, "Au": {"Vzz_1e21_V_per_m2": -8.43, "asymmetry": 0.76, "Vzz_axis": "along b", "isotope": "197Au", "quadrupole_coupling_size_MHz": 111, "highest_NQR_line_MHz": 60.9}}}, "structure": {"cell": {"a": 13.611, "b": 4.628, "c": 5.506, "beta": 112.5}, "sites": [["Ta", "4i", 0.1852, 0, 0.1723], ["Pd", "4i", 0.0013, 0, 0.7547], ["Pd", "4i", 0.1928, 0, 0.6867], ["Pd", "4i", 0.3784, 0, 0.124], ["Au", "4i", 0.3861, 0, 0.6269]], "relaxed_in": "r²SCAN", "starting_structure": "a calculated one from the Alexandria database"}, "ground_state": {"method": "r²SCAN", "program": "our DFT code", "energy_above_hull_meV_per_atom": 80, "magnetic_order": "none"}, "notes_on_the_results": {"notes": ["By Löwdin's projections in our DFT code, Au's d orbitals hold 9.60 electrons, and dxy + dx²−y² − (dxz + dyz)/2 − dz² is +0.03, with z along the axis of Vzz. These counts move charge from anions to cations, so they compare only between sites with like neighbours, and to about 0.03 electron. A positive imbalance makes Vzz more positive, but uneven p orbitals, which aren't counted, often outweigh it.", "The gradient at Pd1, Pd2 and Pd3 is what is left of large parts that cancel. In our repeats of gradients over 0.3 × 10²¹ V/m² that passed our other checks, our DFT code's and VASP's sizes differed by over a quarter at 3 of 36 sites of Pd.", "The gradient at Au is less sure than the known error says. Those of linear gold(I) were 11 to 38% too small, and those of square-planar gold(III) up to 1.9 mm/s off, most of all where the measured one is near zero.", "At Ta, Pd1, Pd2 and Pd3, a coarser mesh of k-points may change the gradient by up to a quarter, or by 0.04 × 10²¹ V/m² where it is small."]}, "run_times": {"this_property": ["Our DFT code, r²SCAN single point with electric field gradients (10 atoms, 2,700 k-points): 2.4 min on 16 vCPUs (Intel Xeon).", "Our DFT code, r²SCAN single point with electric field gradients on a coarser k-mesh as a check (10 atoms, 1,176 k-points): 4.2 min on 4 vCPUs (Intel Xeon).", "Our DFT code, r²SCAN single point (10 atoms, 576 k-points): 12 s on 16 vCPUs (AMD EPYC).", "Together these used 59 vCPU-minutes."]}}